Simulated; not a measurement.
{"formula": "TlAlGeS3", "space_group": "P2_1/m", "property": "point defect", "of": {"defect": "Ge on Al's site"}, "method": {"name": "DD-RSH-CAM supercell at one k-point, with the atoms held where r²SCAN left them after a search in PBEsol, and corrected for its size", "program": "VASP 6.6.1, with our DFT code for the band gap and the permittivities, our DFT code for the step to the valence-band top, and pydefect 0.10.1 for the correction", "known_error": "This sort of defect wasn't checked systematically, but donors' levels deeper than 0.1 eV were 0.4 eV from measured ones on average, and anion vacancies' 0.2 eV. Any check of this hybrid's levels against measurement, here or in the notes, used r²SCAN's step from the supercell's highest filled level to the valence-band top. None was repeated with the hybrid's own step, which is used here. That step is calculated in our DFT code, and is taken to be the same in VASP."}, "notes": ["Charges from +1 to −1 were calculated, in a supercell of 48 atoms whose images lie 10.5 Å apart. There, at one mean-value k-point, away from Γ, VASP relaxed eleven defect structures with PBEsol, and then, with r²SCAN, the best at each charge that the defect held. A relaxation stops, often at its first step in the second functional, once it is predicted to gain under 4 meV more in the first or 8 meV in the second, and that gain is counted. One that runs out of steps may have up to 50 meV left. The size correction (after Kumagai and Oba) uses a static permittivity of 14 to 29 by axis.", "Only the nearest neighbours are listed, so longer bonds may be left out.", "The remaining notes are on the crystal's structure and ground state.", "With spin–orbit coupling a gap in r²SCAN is usually too narrow, so it needn't be nearer the real one than the gap without."], "caution": "The crystal's structure or ground state is in some doubt; see the notes after the results.", "structure": {"cell": {"a": 8.073, "b": 3.593, "c": 10.081, "beta": 110.19}, "sites": [["Tl", "2e", 0.2228, 0.25, 0.2556], ["Al", "2e", 0.6257, 0.25, 0.1481], ["Ge", "2e", 0.1456, 0.25, 0.5592], ["S", "2e", 0.152, 0.25, 0.7917], ["S", "2e", 0.5937, 0.25, 0.9055], ["S", "2e", 0.6422, 0.25, 0.3962]], "relaxed_in": "r²SCAN", "starting_structure": "a calculated one from the Open Quantum Materials Database"}, "values": {"host_band_gap_eV": 1.21, "stable_charges": [1, -1], "further_charges_may_be_stable": true, "transition_levels": [{"charges": "+1/-1", "above_valence_band_eV": 0.36, "below_conduction_band_eV": 0.85}]}, "ground_state": {"method": "r²SCAN", "program": "our DFT code", "energy_above_hull_meV_per_atom": 59, "magnetic_order": "none"}, "notes_on_the_results": {"notes": ["VASP then ran DD-RSH-CAM on three of the defect's structures and on the perfect cell, with the atoms held. Those are the states that were stable in r²SCAN or might become so, and the hybrid hasn't tested any other charge. The valence-band top is the perfect cell's highest level, moved by DD-RSH-CAM's own step from its k-point to the true top, and the gap of 1.2 eV is DD-RSH-CAM's by our DFT code. These values leave out spin–orbit coupling, which narrows the ground state's gap by 0.20 eV. The step from the perfect cell's highest filled level to the valence-band top is 0.23 eV, by two DD-RSH-CAM runs in our DFT code on r²SCAN's structures: the perfect supercell at its one k-point, and the crystal's own cell on a k-mesh. Having only one k-point shifts that level, usually downwards through the exact exchange, and counting the step from it cancels that error. DD-RSH-CAM's share of exact exchange falls from 100% at short range to 12% at long range, which is the inverse of the crystal's electronic permittivity, and is half way between at 0.4 Å.", "As the Fermi level rises through the gap, the defect's charge goes from +1 to −1. (+1/−1) lies 0.36 eV above the valence-band top and 0.85 eV below the conduction-band bottom. It takes more than one electron at once, but there the charge 0 lies 0.06 eV higher, so near that a negative U isn't shown.", "Counting from the valence-band top, the study from r²SCAN's energies, in HSE06's gap of 1.1 eV, has (+1/−1) at 0.20 eV. That puts (+1/−1) 0.91 eV below HSE06's conduction-band bottom.", "At a charge of +1, it has 6 S at 2.36 to 2.48 Å, where Al had 6 S at 2.37 to 2.46 Å. At a charge of −1, it has 6 S at 2.45 to 2.82 Å, where Al had 6 S at 2.37 to 2.46 Å.", "The remaining notes are on the crystal's structure and ground state.", "Without spin–orbit coupling, a narrow gap in r²SCAN of a compound of Sb, Te, Hg or Tl can be too wide as well as too narrow."]}, "run_times": {"this_property": ["Our DFT code, r²SCAN DFPT permittivity and Born charges with their ground state (12 atoms, 72 k-points, further k-points of its own for the field's response): 67 s on 16 vCPUs (Intel Xeon).", "Our DFT code, RPA@r²SCAN dielectric matrix at one q-point with its ground state (12 atoms, 3 k-points, 1,145 empty bands, 150 eV screening cutoff): 29 s on 16 vCPUs (Intel Xeon).", "Our DFT code, DD-RSH-CAM single point (12 atoms, 70 k-points): 3.5 min on 16 vCPUs (Intel Xeon).", "Our DFT code, DD-RSH-CAM's screened stand-in single point with band energies (12 atoms, 70 k-points, bands at 5 k-points): 4.3 min on 16 vCPUs (Intel Xeon).", "Our DFT code, r²SCAN single point, 2 runs (12 atoms): 10 s (40 k-points) and 19 s (144 k-points) on 4 vCPUs (Intel Xeon).", "Our DFT code, HSE06 single point with band energies (12 atoms, 70 k-points, bands at 5 k-points): 5.9 min on 16 vCPUs (Intel Xeon).", "Our DFT code, r²SCAN single point with band energies (12 atoms, 70 k-points, bands at 4 k-points): 11 s on 4 vCPUs (Intel Xeon).", "Our DFT code, r²SCAN DFPT Γ-point phonons, permittivity and Born charges with their ground state (12 atoms, 72 k-points, further k-points of its own for the field's response): 58 s on 16 vCPUs (AMD EPYC).", "Our DFT code, r²SCAN DFPT Γ-point phonons with their ground state (12 atoms, 336 k-points): 74 s on 16 vCPUs (Intel Xeon).", "pydefect, finite-size charge corrections, 12 runs: 2 s each on 4 vCPUs, summing to 24 s.", "Our DFT code, DD-RSH-CAM single point of the perfect supercell for the step to the valence-band top (48 atoms, 1 k-point): 9 s on 16 vCPUs (Intel Xeon).", "Our DFT code, DD-RSH-CAM single point with band edges for the step to the valence-band top (12 atoms, 84 k-points): 19 s on 16 vCPUs (Intel Xeon).", "Its runs, timed or not, include those on the perfect crystal, and the semilocal search for the defect's structures."]}}